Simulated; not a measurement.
{"formula": "CaTiGe2O7", "space_group": "C2", "property": "elastic stiffness", "method": {"name": "r²SCAN, from the stresses under small strains with the atoms relaxed, at 0 K", "program": "dft", "known_error": "In our tests of r²SCAN on semiconductors and insulators without moments, the bulk modulus was typically 6% from the measured one (167 crystals), and the shear modulus 4%, mostly too high (57)."}, "notes": ["The remaining notes are on the crystal's structure and ground state.", "In a wide-gap oxide of Ti, V, Nb, Ta, Mo or W, the gap in r²SCAN is typically 0 to 15% below the measured edge of absorption, by our tests."], "caution": "Some of these results are doubtful; see the notes after them.", "structure": {"cell": {"a": 6.869, "b": 8.44, "c": 4.776, "beta": 100.44}, "sites": [["Ca", "2a", 0, 0, 0], ["Ti", "2a", 0, 0.5968, 0], ["Ge", "4c", 0.2222, 0.2732, 0.4259], ["O", "2b", 0, 0.1869, 0.5], ["O", "4c", 0.1097, 0.7848, 0.2598], ["O", "4c", 0.1705, 0.4493, 0.2317], ["O", "4c", 0.2182, 0.6253, 0.8014]], "relaxed_in": "r²SCAN", "starting_structure": "a calculated one from the Alexandria database"}, "values": {"bulk_modulus_GPa": null, "shear_modulus_GPa": null, "young_modulus_GPa": null, "poisson_ratio": null, "elastically_stable": null, "elastic_constants_GPa": null, "density_g_per_cm3": 4.21}, "ground_state": {"method": "r²SCAN", "program": "dft", "energy_above_hull_meV_per_atom": 29, "magnetic_order": "none"}, "notes_on_the_results": {"notes": ["A strain of about 1% moves atoms by up to 0.16 Å, too far for the stresses to be taken as linear in it, so there are no reliable elastic constants. The crystal is very soft along that motion, or unstable. Atoms of the site Ca move furthest, one of them roughly along [10−2], under the strain ε₂ = +1%, ε₄ = −1.5% (x along a and y in the plane of a and b).", "A linear fit to the stresses all the same gives, in GPa, C₁₁ = 235, C₁₂ = 94.7, C₁₃ = 117, C₂₂ = 183, C₂₃ = 110, C₃₃ = 226, C₄₄ = 22.0, C₅₅ = 79.2, C₆₆ = 54.5, C₁₅ = 9.2, C₂₅ = 36.0, C₃₅ = 23.9, C₄₆ = 28.6 (atoms relaxed under strains of about 1%, x along a and y in the plane of a and b). Hill's mean of those gives a bulk modulus of 137 GPa and a shear modulus of 36.1 GPa. These numbers may be far off, and don't count as results."]}, "run_times": {"this_property": ["r²SCAN relaxation in a fixed cell for the elastic constants, 8 runs (11 atoms, 144 k-points): from 16 s (5 steps) to 29 s (9 steps) on 16 vCPUs, summing to 2.8 min."]}}